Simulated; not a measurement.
{"formula": "Hf4Ni2Al5", "space_group": "P2/m", "property": "relaxed structure and formation energy", "method": {"name": "r²SCAN", "program": "dft", "known_error": "On alloys and other crystals with few anions or none in our tests, it missed measured formation enthalpies by 0.05 eV per atom and volumes by 1.5% on average. Its competing phases and elements may have used any of our builds. Put on one zero, their energies agreed within 0.13 meV per atom in nine of ten, but about one magnetic run in fifty ended in another state."}, "notes": ["The values with spin–orbit coupling rest on a further run, with no atom moved. All the others leave it out.", "The hull is built from a list of measured and predicted phases of these elements, in the same method. Most of those were relaxed by a learned potential and then loosely by DFT, which in a few left the potential's cell as it was.", "In our tests the cohesive energies of 22 transition metals missed by 0.4 eV per atom on average, and a compound carries its elements' errors in proportion.", "The states at the Fermi level are averaged over about 0.1 eV.", "A label such as Hf1 counts that element's sites, in the structure's order.", "The formation energy is relative to hcp Hf, ferromagnetic fcc Ni and fcc Al.", "Our list of phases has no other structure of this formula, so none was compared."], "values": {"formation_energy_eV_per_atom": -0.461, "energy_above_hull_meV_per_atom": 136, "cohesive_energy_eV_per_atom": 5.25, "band_gap_eV": 0.0, "states_at_fermi_level_per_eV_per_atom": 0.4, "unenhanced_sommerfeld_coefficient_mJ_per_K2_per_mol_of_atoms": 0.95, "density_g_per_cm3": 8.44, "volume_Å3_per_atom": 17.28, "magnetic_order": "none", "formation_energy_with_spin_orbit_eV_per_atom": -0.464, "band_gap_with_spin_orbit_eV": 0.0, "states_at_fermi_level_with_spin_orbit_per_eV_per_atom": 0.41, "dimensions_of_bonding": 3, "is_polar": false, "nearest_neighbours_Å": {"Ni–Ni": 2.5, "Hf–Ni": 2.58, "Ni–Al": 2.58, "Al–Al": 2.69}, "neighbours": {"Hf1": "4 Ni (2 at 2.61 and 2 at 2.68 Å), 6 Al (4 at 2.96 and 2 at 2.97 Å) and 2 Hf at 3.20 Å", "Hf2": "2 Ni at 2.58 Å (77° apart), 8 Al at 2.90 to 3.01 Å and 3 Hf (2 at 3.20 and 1 at 3.52 Å)", "Ni": "1 Ni at 2.50 Å, 2 Al at 2.58 and 2.63 Å and 6 Hf (2 at 2.58, 2 at 2.61 and 2 at 2.68 Å)", "Al1": "6 Al (2 at 2.69, 2 at 2.75 and 2 at 3.20 Å) and 4 Hf at 2.93 Å", "Al2": "1 Ni at 2.63 Å, 5 Al at 2.75 to 3.21 Å and 6 Hf (2 at 2.96, 2 at 2.97 and 2 at 3.01 Å)", "Al3": "1 Ni at 2.58 Å, 4 Al (1 at 2.69, 1 at 2.88 and 2 at 3.20 Å) and 6 Hf (2 at 2.90, 2 at 2.95 and 2 at 2.96 Å)"}, "lowest_mixture_of_other_formulas": [{"formula": "HfNiAl", "space_group": "P-62m", "share_of_atoms": 0.473, "formation_energy_eV_per_atom": -0.674, "structure_is_from": "the Materials Project"}, {"formula": "Hf4NiAl7", "space_group": "Pm", "share_of_atoms": 0.291, "formation_energy_eV_per_atom": -0.561, "structure_is_from": "our own calculations"}, {"formula": "Hf6Al7", "space_group": "R-3m", "share_of_atoms": 0.236, "formation_energy_eV_per_atom": -0.489, "structure_is_from": "Alexandria"}], "energy_above_that_mixture_meV_per_atom": 136}, "structure": {"cell": {"a": 6.92, "b": 3.201, "c": 8.6, "beta": 93.97}, "sites": [["Hf", "2m", 0.2715, 0, 0.5596], ["Hf", "2m", 0.3229, 0, 0.1371], ["Ni", "2n", 0.4268, 0.5, 0.3632], ["Al", "1b", 0, 0.5, 0], ["Al", "2n", 0.0475, 0.5, 0.3197], ["Al", "2n", 0.3267, 0.5, 0.8487]], "relaxed_in": "r²SCAN", "before_relaxation": {"source": "a guess, made by putting other elements into a structure that a learned potential had relaxed, and scaling its cell", "space_group": "P2/m", "cell": {"a": 7.145, "b": 3.135, "c": 8.619, "beta": 94.7}, "sites": [["Hf", "2m", 0.2988, 0, 0.5634], ["Hf", "2m", 0.3069, 0, 0.1586], ["Ni", "2n", 0.4239, 0.5, 0.3698], ["Al", "1b", 0, 0.5, 0], ["Al", "2n", 0.0358, 0.5, 0.3353], ["Al", "2n", 0.3491, 0.5, 0.8615]]}}, "notes_on_the_results": {"notes": ["DFT reaches this structure both by itself and after a learned potential has taken the relaxation's first steps. No distortion of lower symmetry was looked for, except any that an order of spins or orbitals brings, so the crystal may be unstable against one.", "No lower state came from starting with parallel or opposed spins."]}, "run_times": {"relaxation_and_ground_state": ["The learned potential PET-OMat, first guess at the structure, which DFT may not use (11 atoms): 7 s on 4 vCPUs (Intel Xeon).", "r²SCAN single point, 5 runs (11 atoms): from 10 s (48 k-points, spin-polarised) to 15 s (192 k-points, light settings) on 4 vCPUs (AMD EPYC), summing to 61 s.", "r²SCAN single point, 9 runs: from 9 s (11 atoms, 160 k-points, spin-polarised, light settings) to 36 s (22 atoms, 100 k-points, spin-polarised, light settings) on 16 vCPUs, summing to 2.6 min.", "r²SCAN relaxation, 2 runs (11 atoms, 6 steps): 10 s (84 k-points) and 13 s (192 k-points) on 16 vCPUs (AMD EPYC).", "r²SCAN single point with band energies (11 atoms, 240 k-points, bands at 344 k-points): 17 s on 16 vCPUs (AMD EPYC).", "r²SCAN single point with density of states (11 atoms, 108 k-points, 864-point k-mesh for the density of states): 14 s on 16 vCPUs (AMD EPYC).", "r²SCAN+SOC single point with density of states (11 atoms, 108 k-points, 864-point k-mesh for the density of states): 52 s on 16 vCPUs (AMD EPYC).", "Together these used 74 vCPU-minutes."]}}